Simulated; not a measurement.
{"formula": "SrCu2GaSe4", "space_group": "I-42m", "property": "electric field gradients and quadrupole couplings", "method": {"name": "r²SCAN", "program": "dft", "known_error": "In our tests on 74 crystals, 83 quadrupole couplings of various elements lay typically 10% from the measured ones, and within 25% four times in five, though small ones can be far off."}, "notes": ["The gradients are for atoms at rest. Vzz is the tensor's principal value of largest size. A coupling is the size of eQVzz/h, for the isotope's tabulated quadrupole moment Q (Stone, IAEA, INDC(NDS)-0833, 2021)."], "caution": "Some of these results are doubtful; see the notes after them.", "structure": {"cell": {"a": 6.716, "c": 8.078}, "sites": [["Sr", "2a", 0, 0, 0], ["Cu", "4d", 0, 0.5, 0.25], ["Ga", "2b", 0, 0, 0.5], ["Se", "8i", 0.2054, 0.2054, 0.3258]], "relaxed_in": "r²SCAN", "starting_structure": "a calculated one from the Alexandria database"}, "values": {"sites": {"Sr": {"Vzz_1e21_V_per_m2": 0.01}, "Cu": {"Vzz_1e21_V_per_m2": 1.64, "asymmetry": 0.0, "Vzz_axis": "along c", "isotope": "63Cu", "quadrupole_coupling_size_MHz": 8.71, "highest_NQR_line_MHz": 4.36}, "Ga": {"Vzz_1e21_V_per_m2": -0.12, "asymmetry": 0.0, "isotope": "69Ga", "quadrupole_coupling_size_MHz": 0.505, "highest_NQR_line_MHz": 0.252}, "Se": {"Vzz_1e21_V_per_m2": -22.3, "asymmetry": 0.02}}}, "ground_state": {"method": "r²SCAN", "program": "dft", "energy_above_hull_meV_per_atom": 76, "magnetic_order": "none"}, "notes_on_the_results": {"notes": ["By Löwdin's projections, Cu's d orbitals hold 9.73 electrons, and dxy + dx²−y² − (dxz + dyz)/2 − dz² is −0.15, with z along the axis of Vzz. These counts move charge from anions to cations, so they compare only between sites with like neighbours, and to about 0.03 electron. A positive imbalance makes Vzz more positive, but uneven p orbitals, which aren't counted, often outweigh it.", "At Sr, Ga and Se, a coarser mesh of k-points may change the gradient by up to a quarter, or by 0.04 × 10²¹ V/m² where it is small.", "At Sr the asymmetry comes out as 0.00, and 87Sr's coupling and highest NQR line as 0.099 and 0.016 MHz. Only Vzz is given as a value, and it shows only that the gradient is near zero, since in a metal so small a one may be mostly the k-mesh's noise."]}, "run_times": {"this_property": ["r²SCAN single point with electric field gradients (8 atoms, 13×13×13 k-mesh): 22 s on 16 vCPUs (AMD EPYC).", "r²SCAN single point with electric field gradients (8 atoms, 10×10×10 k-mesh): 34 s on 4 vCPUs (AMD EPYC).", "r²SCAN single point (8 atoms, 8×8×8 k-mesh): 31 s on 4 vCPUs (AMD EPYC).", "Together these used 10 vCPU-minutes."]}}